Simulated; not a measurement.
{"formula": "Mg14GaSb", "space_group": "P-6m2", "property": "relaxed structure and formation energy", "method": {"name": "r²SCAN", "program": "dft", "known_error": "On alloys and other crystals with few anions or none in our tests, it missed measured formation enthalpies by 0.05 eV per atom and volumes by 1.5% on average. Its competing phases and elements may have used any of our builds. Put on one zero, their energies agreed within 0.13 meV per atom in nine of ten, but about one magnetic run in fifty ended in another state."}, "notes": ["A learned potential took the relaxation's first steps, and DFT finished it. No distortion of lower symmetry was looked for, except any that an order of spins or orbitals brings, so the crystal may be unstable against one.", "The values with spin–orbit coupling rest on a further run, with no atom moved. All the others leave it out.", "The hull is built from a list of measured and predicted phases of these elements, in the same method. Most of those were relaxed by a learned potential and then loosely by DFT, which in a few left the potential's cell as it was.", "The states at the Fermi level are averaged over about 0.1 eV.", "A label such as Mg1 counts that element's sites, in the structure's order.", "The formation energy is relative to hcp Mg, α-Ga and rhombohedral Sb.", "The relaxed crystal is itself among the listed phases, one from the Materials Project."], "caution": "Some of these results are doubtful; see the notes after them.", "structure": {"cell": {"a": 6.287, "c": 10.297}, "sites": [["Mg", "2g", 0, 0, 0.2503], ["Mg", "3j", 0.8343, 0.1657, 0], ["Mg", "3k", 0.8336, 0.1664, 0.5], ["Mg", "6n", 0.4999, 0.5001, 0.2445], ["Ga", "1c", "1/3", "2/3", 0], ["Sb", "1d", "1/3", "2/3", 0.5]], "relaxed_in": "r²SCAN", "before_relaxation": {"source": "a calculated one from the Materials Project", "space_group": "P-6m2", "cell": {"a": 6.359, "c": 10.265}, "sites": [["Mg", "2g", 0, 0, 0.2505], ["Mg", "3j", 0.8333, 0.1667, 0], ["Mg", "3k", 0.8339, 0.1661, 0.5], ["Mg", "6n", 0.5011, 0.4989, 0.247], ["Ga", "1c", "1/3", "2/3", 0], ["Sb", "1d", "1/3", "2/3", 0.5]]}}, "values": {"formation_energy_eV_per_atom": -0.044, "energy_above_hull_meV_per_atom": 68, "cohesive_energy_eV_per_atom": 1.88, "band_gap_eV": 0.0, "states_at_fermi_level_per_eV_per_atom": 0.35, "unenhanced_sommerfeld_coefficient_mJ_per_K2_per_mol_of_atoms": 0.81, "density_g_per_cm3": 2.5, "volume_Å3_per_atom": 22.03, "magnetic_order": "none", "formation_energy_with_spin_orbit_eV_per_atom": -0.044, "band_gap_with_spin_orbit_eV": 0.0, "states_at_fermi_level_with_spin_orbit_per_eV_per_atom": 0.35, "dimensions_of_bonding": 3, "is_polar": false, "nearest_neighbours_Å": {"Mg–Ga": 3.1, "Mg–Mg": 3.11, "Mg–Sb": 3.14}, "neighbours": {"Mg1": "12 Mg (6 at 3.14 and 6 at 3.15 Å) [anticuboctahedron]", "Mg2": "10 Mg at 3.11 to 3.16 Å and 2 Ga at 3.14 Å [anticuboctahedron]", "Mg3": "10 Mg (2 at 3.14, 4 at 3.15 and 4 at 3.20 Å) and 2 Sb at 3.14 Å [anticuboctahedron]", "Mg4": "1 Ga at 3.10 Å, 10 Mg at 3.11 to 3.20 Å and 1 Sb at 3.20 Å [anticuboctahedron]", "Ga": "12 Mg (6 at 3.10 and 6 at 3.14 Å) [anticuboctahedron]", "Sb": "12 Mg (6 at 3.14 and 6 at 3.20 Å) [anticuboctahedron]"}, "lowest_mixture_of_other_formulas": [{"formula": "Mg", "share_of_atoms": 0.625}, {"formula": "Mg5Ga2", "space_group": "Ibam", "share_of_atoms": 0.219, "formation_energy_eV_per_atom": -0.142, "structure_is_from": "the Materials Project"}, {"formula": "Mg3Sb2", "space_group": "Ia-3", "share_of_atoms": 0.156, "formation_energy_eV_per_atom": -0.517, "structure_is_from": "the Materials Project"}], "energy_above_that_mixture_meV_per_atom": 68}, "notes_on_the_results": {"notes": ["The Mg₃Sb₂ in the mixture lies 21 meV per atom below its usual form, which is in space group P-3m1 (COD 1539534).", "Learned potentials relaxed some other structures of this formula and put them higher, and DFT didn't calculate them, so one may still be lower. The nearest is in space group Amm2, and is estimated to lie about 10 meV per atom higher.", "No moments survive from a start with parallel spins."]}, "run_times": {"relaxation_and_ground_state": ["The learned potential PET-MAD, first guess at the structure, which DFT may not use (16 atoms): 11 s on 4 vCPUs (Intel Xeon).", "r²SCAN single point, 3 runs (16 atoms): from 16 s (144 k-points, light settings) to 43 s (48 k-points, spin-polarised) on 4 vCPUs (Intel Xeon), summing to 93 s.", "r²SCAN relaxation, 2 runs (16 atoms): 22 s (847 k-points, 4 steps) and 24 s (144 k-points, 7 steps) on 16 vCPUs (Intel Xeon).", "r²SCAN single point with band energies (16 atoms, 196 k-points, bands at 88 k-points): 30 s on 16 vCPUs (Intel Xeon).", "r²SCAN single point with density of states (16 atoms, 75 k-points, 600-point k-mesh for the density of states): 17 s on 16 vCPUs (Intel Xeon).", "r²SCAN+SOC single point with density of states (16 atoms, 75 k-points, 600-point k-mesh for the density of states): 57 s on 16 vCPUs (Intel Xeon).", "Together these used 47 vCPU-minutes."]}}